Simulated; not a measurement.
{"formula": "CuPuZrS4", "space_group": "Imma", "property": "band gap", "method": {"name": "HSE06, without phonons or spin–orbit coupling", "program": "dft", "known_error": "We have no test on such magnets, and in our tests on four magnetic dioxides of actinides HSE06 missed the measured gap by 0.3 eV on average."}, "notes": ["HSE06 with spin–orbit coupling isn't set up here for magnets.", "Spin–orbit coupling, which is left out, splits a partly filled f shell, and may change this gap markedly.", "The remaining notes are on the crystal's structure and ground state.", "A partly filled 5f shell has several states in r²SCAN, and a calculation can end in one that is up to 0.1 eV per atom above the lowest, with another gap and another ranking of the magnetic orders.", "r²SCAN puts the filled 5f levels of plutonium too high and the empty ones too low, which can close a gap, and then makes its magnetic order unreliable.", "r²SCAN can give a metal moments that are too large, or that the real one lacks, and can choose the wrong order."], "caution": "The crystal's structure or ground state is in some doubt; see the notes after the results.", "values": {"band_gap_eV": 0.34, "gap_type": "direct", "valence_top_at": "Γ", "conduction_bottom_at": "Γ", "least_direct_gap_eV": 0.34, "band_gap_with_spin_orbit_eV": null}, "structure": {"cell": {"a": 7.444, "b": 7.75, "c": 10.793}, "sites": [["Cu", "4e", 0, 0.25, 0.6236], ["Pu", "4a", 0, 0, 0], ["Zr", "4c", 0.25, 0.25, 0.25], ["S", "8h", 0, 0.0143, 0.2562], ["S", "8i", 0.2413, 0.25, 0.4872]], "relaxed_in": "r²SCAN", "starting_structure": "a calculated one from the Alexandria database"}, "ground_state": {"method": "r²SCAN", "program": "dft", "energy_above_hull_meV_per_atom": 53, "band_gap_eV": 0.0, "band_gap_with_spin_orbit_eV": 0.0, "magnetic_order": "ferromagnetic", "kind_of_order_is_decided_in_this_method": false}, "notes_on_the_results": {"notes": ["Both edges belong to the majority spin.", "The remaining notes are on the crystal's structure and ground state.", "The ground state's moments on plutonium are the spins alone, without the orbital moments that spin–orbit coupling brings. The real moments on plutonium, and their order, may be quite different, or they may vanish.", "The magnetic order is undecided, since the states that were compared may fill their orbitals differently.", "Spin–orbit coupling takes the ground state's density of states at the Fermi level from 0.21 to 0.27 per eV per atom."]}, "run_times": {"this_property": ["HSE06 single point with band energies, 3 runs (14 atoms, 48 k-points, spin-polarised): from 7.5 min (bands at 6 k-points) to 17 min (bands at 4 k-points) on 16 vCPUs, summing to 40 min.", "PBEsol+U single point, 2 runs (14 atoms, 2×2×2 k-mesh, spin-polarised): 33 s to 2.5 min each on 4 vCPUs (Intel Xeon).", "PBEsol+U search for the lowest filling of the orbitals (14 atoms, 2×2×2 k-mesh, spin-polarised, light settings): 6.1 min on 4 vCPUs (Intel Xeon).", "HSE06 single point with band energies, with its SCF unconverged, 2 runs (14 atoms, 48 k-points, bands at 6 k-points, spin-polarised): 2.0 to 5.5 min each on 32 vCPUs (Intel Xeon).", "Together these used 15 vCPU-hours."]}}